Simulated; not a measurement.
{"formula": "AgPtSe4", "space_group": "Imma", "property": "relaxed structure and formation energy", "method": {"name": "r²SCAN+rVV10", "program": "dft"}, "notes": ["A learned potential took the relaxation's first steps, and DFT finished it. No distortion of lower symmetry was looked for, except any that an order of spins or orbitals brings, so the crystal may be unstable against one.", "The values with spin–orbit coupling rest on a further run, with no atom moved. All the others leave it out.", "The hull is built from a list of measured and predicted phases of these elements, in the same method. Most of those were relaxed by a learned potential and then loosely by DFT, which in a few left the potential's cell as it was.", "In our tests the cohesive energies of 22 transition metals missed by 0.4 eV per atom on average, and a compound carries its elements' errors in proportion.", "The states at the Fermi level are averaged over about 0.1 eV.", "A label such as Se1 counts that element's sites, in the structure's order.", "The formation energy is relative to fcc Ag, fcc Pt and trigonal Se.", "Our list of phases has no other structure of this formula, so none was compared."], "structure": {"cell": {"a": 6.902, "b": 7.232, "c": 11.515}, "sites": [["Ag", "4c", 0.25, 0.25, 0.25], ["Pt", "4a", 0, 0, 0], ["Se", "8h", 0, 0.0882, 0.7907], ["Se", "8i", 0.2465, 0.25, 0.0331]], "relaxed_in": "r²SCAN+rVV10", "before_relaxation": {"source": "a calculated one from the Alexandria database", "space_group": "Imma", "cell": {"a": 7, "b": 7.329, "c": 12.168}, "sites": [["Ag", "4c", 0.25, 0.25, 0.25], ["Pt", "4a", 0, 0, 0], ["Se", "8h", 0, 0.0882, 0.8017], ["Se", "8i", 0.2406, 0.25, 0.0406]]}}, "values": {"formation_energy_eV_per_atom": -0.156, "energy_above_hull_meV_per_atom": 109, "cohesive_energy_eV_per_atom": 3.51, "band_gap_eV": 0.0, "states_at_fermi_level_per_eV_per_atom": 0.32, "unenhanced_sommerfeld_coefficient_mJ_per_K2_per_mol_of_atoms": 0.76, "density_g_per_cm3": 7.15, "volume_Å3_per_atom": 23.95, "magnetic_order": "none", "formation_energy_with_spin_orbit_eV_per_atom": -0.153, "band_gap_with_spin_orbit_eV": 0.0, "states_at_fermi_level_with_spin_orbit_per_eV_per_atom": 0.32, "dimensions_of_bonding": 3, "is_polar": false, "nearest_neighbours_Å": {"Se–Se": 2.34, "Pt–Se": 2.49, "Ag–Se": 2.5}, "neighbours": {"Ag": "6 Se (2 at 2.50 and 4 at 3.03 Å, the nearest two 180° apart)", "Pt": "6 Se (2 at 2.49 and 4 at 2.51 Å) [PtSe₆ octahedron, angles 85 to 95°]", "Se1": "1 Se at 2.34 Å, 1 Pt at 2.49 Å (Se–Se–Pt 105°) and 2 Ag at 3.03 Å", "Se2": "1 Ag at 2.50 Å and 2 Pt at 2.51 Å"}, "shortest_distances_of_other_pairs_Å": {"Ag–Ag": 3.45, "Pt–Pt": 3.62, "Ag–Pt": 3.81}, "lowest_mixture_of_other_formulas": [{"formula": "AgSe2", "space_group": "Pa-3", "share_of_atoms": 0.5, "formation_energy_eV_per_atom": -0.088, "structure_is_by_analogy": true}, {"formula": "PtSe2", "space_group": "P-3m1", "share_of_atoms": 0.5, "formation_energy_eV_per_atom": -0.443, "structure_is_from": "the Materials Project"}], "energy_above_that_mixture_meV_per_atom": 109}, "notes_on_the_results": {"notes": ["Through its 6 Se, Ag shares edges with 2 Ag and 4 Pt. Through its 6 Se, Pt shares edges with 4 Ag and 2 Pt.", "No lower state came from starting with parallel spins."], "on_the_method": {"known_error": "On compounds with a large volume per atom in our tests, it missed measured formation enthalpies by 0.06 eV per atom and volumes by 1.7% on average. Its competing phases and elements may have used any of our builds. Put on one zero, their energies agreed within 0.13 meV per atom in nine of ten, but about one magnetic run in fifty ended in another state."}}, "run_times": {"relaxation_and_ground_state": ["The learned potential PET-MAD, first guess at the structure, which DFT may not use (12 atoms): 11 s on 4 vCPUs (AMD EPYC).", "r²SCAN+rVV10 single point, 2 runs (12 atoms): 19 s (5×5×5 k-mesh, light settings) and 25 s (32 k-points, spin-polarised) on 4 vCPUs (Intel Xeon).", "r²SCAN+rVV10 single point, 3 runs (12 atoms): from 11 s (5×5×5 k-mesh, spin-polarised, light settings) to 17 s (300 k-points) on 16 vCPUs (Intel Xeon), summing to 42 s.", "r²SCAN+rVV10 relaxation (12 atoms, 128 k-points, 7 steps): 14 s on 16 vCPUs (Intel Xeon).", "r²SCAN+rVV10 single point with band energies (12 atoms, 180 k-points, bands at 141 k-points): 38 s on 16 vCPUs (Intel Xeon).", "r²SCAN+rVV10 single point with density of states (12 atoms, 75 k-points, 600-point k-mesh for the density of states): 15 s on 16 vCPUs (Intel Xeon).", "r²SCAN+rVV10+SOC single point with density of states (12 atoms, 75 k-points, 600-point k-mesh for the density of states): 49 s on 16 vCPUs (Intel Xeon).", "Together these used 46 vCPU-minutes."]}}